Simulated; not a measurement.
{"formula": "AlN", "space_group": "P6_3mc", "property": "a dopant's or impurity's charge states, levels and formation energy", "of": {"defect": "Ir on Al's site"}, "series": ["Guests on Al's site in AlN (P6_3mc)", "Ir on Al's site in different crystals"], "results": {"r²SCAN": {"method": {"name": "r²SCAN supercell at one k-point, searched from several starting structures in PBEsol, corrected for its size, and set against HSE06's band edges, with the energies of the states that are stable or nearly so from a larger supercell of 156 atoms", "program": "VASP 6.6.1 for the supercells and the alignment of the band edges, and our DFT code for the host's permittivities, gap in HSE06 and competing phases, with our own scripts for the search, the relaxations and the size correction", "known_error": "As it's run here, against 33 measured levels of 4d and 5d metals on a site (21 in Si or Ge), this method was 0.18 eV off on average, or 14% of the gap (35% at worst), and mostly too high, where guessing mid-gap is 26% off. Any that it didn't find in the gap (5) count as at its edge. That passed our mark. The tests of the method as it's run here weren't blind: the calculation, and our rules for which values count, were refined after results on those cases had been seen, though nothing was fitted to them. Formation energies were checked only for 8 interstitial 3d metals in Si, and were 0.43 eV (16%) from measured ones on average, and mostly too low.", "formation_energies": "They are VASP's, all lowered by 0.07 eV, which is our DFT code's difference from it on single points at a charge of 0, each with its own elements. That is because VASP's PAW files here are lighter. At a charge of +2 the shifted energy still lies about 0.10 eV above our DFT code's."}, "values": {"host_band_gap_in_HSE06_eV": 5.6, "stable_charges": [2, 1, 0, -1, -2, -3, -4], "transition_levels": [{"charges": "+2/+1", "above_valence_band_eV": 1.68, "below_conduction_band_eV": 3.92}, {"charges": "+1/0", "above_valence_band_eV": 2.43, "below_conduction_band_eV": 3.17}, {"charges": "0/-1", "above_valence_band_eV": 3.3, "below_conduction_band_eV": 2.29}, {"charges": "-1/-2", "above_valence_band_eV": 4.33, "below_conduction_band_eV": 1.27}, {"charges": "-2/-3", "above_valence_band_eV": 5.15, "below_conduction_band_eV": 0.45}, {"charges": "-3/-4", "above_valence_band_eV": 5.55, "below_conduction_band_eV": 0.04}], "formation_energy_with_fermi_level_at_valence_band_top_eV": {"+3": 1.77, "+2": 1.46, "+1": 3.14, "0": 5.57, "-1": 8.88, "-2": 13.21, "-3": 18.36, "-4": 23.91}, "formation_energy_with_fermi_level_in_mid_gap_eV": 5.57, "growth_for_these_energies": {"favours_the_defect": "most", "chemical_potentials_from_elements_at_0_K_eV": {"Ir": 0.0, "Al": -2.23}, "in_equilibrium_with": ["elemental Ir", "N₂ gas at 1000 K and 1 bar"]}, "unpaired_electrons": {"+2": 0, "+1": 1, "0": 2, "-1": 3, "-2": 2, "-3": 1, "-4": 0}, "capture_of_a_carrier": {"charge_before": 1, "captures": "electron", "zero_phonon_line_eV": 3.16, "relaxation_energy_eV": 0.63, "mean_phonon_energy_meV": 88, "huang_rhys_factor": 7.2, "classical_barrier_to_nonradiative_capture_eV": 2.55, "emission_peak_if_radiative_eV": 2.54, "emission_width_at_300_K_eV": 0.57}}, "bader_charges": {"method": "Bader's partition of r²SCAN's density in our DFT code, on VASP's structures and spins, in units of e. They are usually much smaller than formal charges.", "by_the_cell's_charge": {"+2": {"guest": 1.31, "atom_that_it_replaces": 2.5, "nearest_neighbours": [{"element": "N", "count": 4, "mean_charge": -1.86, "in_the_perfect_crystal": -2.5}]}, "+1": {"guest": 1.08, "atom_that_it_replaces": 2.5, "nearest_neighbours": [{"element": "N", "count": 4, "mean_charge": -1.99, "in_the_perfect_crystal": -2.5}]}, "0": {"guest": 0.8, "atom_that_it_replaces": 2.5, "nearest_neighbours": [{"element": "N", "count": 4, "mean_charge": -2.11, "in_the_perfect_crystal": -2.5}]}, "−1": {"guest": 0.47, "atom_that_it_replaces": 2.5, "nearest_neighbours": [{"element": "N", "count": 4, "mean_charge": -2.2, "in_the_perfect_crystal": -2.5}]}, "−2": {"guest": -0.03, "atom_that_it_replaces": 2.5, "nearest_neighbours": [{"element": "N", "count": 4, "mean_charge": -2.26, "in_the_perfect_crystal": -2.5}]}, "−3": {"guest": -0.6, "atom_that_it_replaces": 2.5, "nearest_neighbours": [{"element": "N", "count": 4, "mean_charge": -2.3, "in_the_perfect_crystal": -2.5}]}, "−4": {"guest": -1.21, "atom_that_it_replaces": 2.5, "nearest_neighbours": [{"element": "Al", "count": 3, "mean_charge": 2.48, "in_the_perfect_crystal": 2.5}, {"element": "N", "count": 4, "mean_charge": -2.34, "in_the_perfect_crystal": -2.5}]}}}, "second_code": {"method": "Our DFT code repeated the stable states in r²SCAN as single points on VASP's structures and spins, with its own PAW files and its own energies of the elements. It then searched each for a lower electronic state, with the spin free and the atoms held. The structures, the band edges, any change in a larger supercell and any hydrogen-like estimate are taken from the first calculation, so those aren't checked.", "levels_above_valence_band": {"(+2/+1)": {"VASP_eV": 1.68, "dft_eV": 1.75, "difference_as_percent_of_the_gap": 1.2}, "(+1/0)": {"VASP_eV": 2.43, "dft_eV": 2.47, "difference_as_percent_of_the_gap": 0.6}, "(0/−1)": {"VASP_eV": 3.3, "dft_eV": 3.31, "difference_as_percent_of_the_gap": 0.1}, "(−1/−2)": {"VASP_eV": 4.33, "dft_eV": 4.33, "difference_as_percent_of_the_gap": 0.1}, "(−2/−3)": {"VASP_eV": 5.15, "dft_eV": 5.15, "difference_as_percent_of_the_gap": -0.1}, "(−3/−4)": {"VASP_eV": 5.55, "dft_eV": 5.54, "difference_as_percent_of_the_gap": -0.3}}, "formation_energy_from_the_elements_in_mid_gap": {"VASP_eV": 7.87, "dft_eV": 7.8, "difference_as_percent": -0.9}, "search_by_charge": {"+2": "It found no state more than 0.05 eV lower.", "+1": "It found no state more than 0.05 eV lower.", "0": "It found no state more than 0.05 eV lower.", "−1": "It found no state more than 0.05 eV lower.", "−2": "It found no state more than 0.05 eV lower.", "−3": "It found no state more than 0.05 eV lower.", "−4": "It found no state more than 0.05 eV lower."}}, "g0w0": {"method": "Our DFT code ran G₀W₀ from r²SCAN, without spin–orbit coupling, on the host's own cell, with a k-mesh of 5×5×3, and on the defect's closed shells, with the supercell's 64 sites and one k-point. A closed shell's quasiparticle gives the level with the atoms held, and our own code corrects that for the cell's size, taking its charge as a point. VASP's energy of the relaxation that follows is added where an electron leaves, and subtracted where one arrives. A level that takes several electrons at once is the mean of its steps. These levels weren't converged in the cell's size or checked against measurements, and a d or f level can depend strongly on the functional from which G₀W₀ starts.", "host's_gap_eV": 6.4, "levels": {"(+2/+1)": {"r²SCAN's_level_as_percent_of_HSE06's_gap": 30, "G₀W₀'s_level_above_its_valence_band_eV": 1.82, "as_percent_of_its_gap": 28, "steps": [{"from_charge": 2, "to_charge": 1, "G₀W₀'s_level_with_the_atoms_held_eV": 2.47, "r²SCAN's_relaxation_energy_eV": 0.69, "change_in_a_larger_supercell_eV": 0.04}]}, "(−3/−4)": {"r²SCAN's_level_as_percent_of_HSE06's_gap": 99, "G₀W₀'s_level_above_its_valence_band_eV": 5.96, "as_percent_of_its_gap": 93, "steps": [{"from_charge": -4, "to_charge": -3, "G₀W₀'s_level_with_the_atoms_held_eV": 5.15, "r²SCAN's_relaxation_energy_eV": 0.7, "change_in_a_larger_supercell_eV": 0.11}]}}}}, "HSE06": {"method": {"name": "HSE06 supercell at one k-point, with the atoms relaxed from where r²SCAN left them after a search in PBEsol, and corrected for its size, with r²SCAN's changes of energy in a larger supercell of 156 atoms", "program": "Our DFT code, after the semilocal runs in VASP 6.6.1, with our own scripts for the search, the relaxations and the size correction", "known_error": "As it's run here, against 33 measured levels of 4d and 5d metals on a site (21 in Si or Ge), this method was 0.12 eV off on average, or 10% of the gap (32% at worst), and mostly too high, where guessing mid-gap is 26% off. Any that it didn't find in the gap (6) count as at its edge. That passed our mark. The tests of the method as it's run here weren't blind: the calculation, and our rules for which values count, were refined after results on those cases had been seen, though nothing was fitted to them."}, "values": {"host_band_gap_eV": 5.6, "stable_charges": [2, 1, 0, -1, -2, -3, -4], "transition_levels": [{"charges": "+2/+1", "above_valence_band_eV": 1.55, "below_conduction_band_eV": 4.04}, {"charges": "+1/0", "above_valence_band_eV": 2.28, "below_conduction_band_eV": 3.32}, {"charges": "0/-1", "above_valence_band_eV": 3.19, "below_conduction_band_eV": 2.41}, {"charges": "-1/-2", "above_valence_band_eV": 4.31, "below_conduction_band_eV": 1.28}, {"charges": "-2/-3", "above_valence_band_eV": 5.05, "below_conduction_band_eV": 0.54}, {"charges": "-3/-4", "above_valence_band_eV": 5.49, "below_conduction_band_eV": 0.11}], "capture_of_a_carrier": {"charge_before": -1, "captures": "hole", "zero_phonon_line_eV": 3.19, "relaxation_energy_eV": 0.87, "mean_phonon_energy_meV": 66, "huang_rhys_factor": null, "classical_barrier_to_nonradiative_capture_eV": 1.55, "emission_peak_if_radiative_eV": 2.32, "emission_width_at_300_K_eV": 0.61}}}, "DD-RSH-CAM": {"method": {"name": "DD-RSH-CAM supercell at one k-point, with the atoms relaxed from where r²SCAN left them after a search in PBEsol, and corrected for its size, with r²SCAN's changes of energy in a larger supercell of 156 atoms", "program": "Our DFT code, after the semilocal runs in VASP 6.6.1, with our own scripts for the search, the relaxations and the size correction", "known_error": "As it's run here, against 31 measured levels of 4d and 5d metals on a site (21 in Si or Ge), this method was 0.17 eV off on average, or 13% of the gap (32% at worst), and mostly too high, where guessing mid-gap is 25% off. Any that it didn't find in the gap (6) count as at its edge. That passed our mark. It gave no value for 2 more. The tests of the method as it's run here weren't blind: the calculation, and our rules for which values count, were refined after results on those cases had been seen, though nothing was fitted to them."}, "values": {"host_band_gap_eV": 6.4, "stable_charges": [2, 1, 0, -1, -2, -3, -4], "transition_levels": [{"charges": "+2/+1", "above_valence_band_eV": 2.04, "below_conduction_band_eV": 4.36}, {"charges": "+1/0", "above_valence_band_eV": 2.73, "below_conduction_band_eV": 3.67}, {"charges": "0/-1", "above_valence_band_eV": 3.6, "below_conduction_band_eV": 2.8}, {"charges": "-1/-2", "above_valence_band_eV": 5.11, "below_conduction_band_eV": 1.29}, {"charges": "-2/-3", "above_valence_band_eV": 5.8, "below_conduction_band_eV": 0.59}, {"charges": "-3/-4", "above_valence_band_eV": 6.17, "below_conduction_band_eV": 0.23}], "capture_of_a_carrier": {"charge_before": -1, "captures": "hole", "zero_phonon_line_eV": 3.6, "relaxation_energy_eV": 0.88, "mean_phonon_energy_meV": 70, "huang_rhys_factor": 12.5, "classical_barrier_to_nonradiative_capture_eV": 2.11, "emission_peak_if_radiative_eV": 2.72, "emission_width_at_300_K_eV": 0.63}}}}, "agreement": "The functionals r²SCAN, HSE06 and DD-RSH-CAM agree that this defect can turn positive (a donor level) or negative (an acceptor level), and that it is stable at a charge of +2, +1, 0, −1, −2, −3 and −4. A level counts here however deep it is, and needn't dope the crystal. Of the levels that can be compared, (+2/+1) differs most: r²SCAN, HSE06 and DD-RSH-CAM put it 30%, 28% and 32% of the way up their gaps, and differ by 4% of the gap. These results aren't independent: the hybrids start from r²SCAN's structures and spins, or from each other's, and try no other charge, and r²SCAN takes HSE06's band edges.", "formation_energy_from_the_elements_in_mid_gap": {"about": "The guest comes from its element at 0 K, and any atom that it replaces returns to its own, so no compound limits their chemical potentials. The Fermi level is in the middle of HSE06's gap, and each method has its own lowest charge there. The elements have r²SCAN's structures and magnetic orders in each method, but for weak moments and moves worth under 0.05 eV, and any change that r²SCAN found in a larger supercell is added in each. Unless it's noted otherwise, the r²SCAN and rev-vdW-DF2 values are VASP's, shifted by our DFT code's difference from it on single points in r²SCAN. The HSE06 value comes from the same code and supercells as its levels, with no dispersion forces. The rev-vdW-DF2 value comes from single points in VASP on r²SCAN's structures and spins, at each charge within 0.5 eV of the lowest in r²SCAN. HSE06's and rev-vdW-DF2's formation energies haven't been checked against measurements. HSE06's value rests on elemental Ir, and a hybrid is poorly suited to a metal with partly filled d bands.", "r²SCAN": {"program": "VASP, shifted towards our DFT code", "charge": 0, "energy_eV": 7.8}, "HSE06": {"program": "our DFT code", "charge": 0, "energy_eV": 7.47, "by_charge_with_fermi_level_at_valence_band_top_eV": {"+2": 3.64, "+1": 5.2, "0": 7.47, "−1": 10.66, "−2": 14.98, "−3": 20.03, "−4": 25.52}}, "rev-vdW-DF2": {"program": "VASP, shifted towards our DFT code", "charge": 0, "energy_eV": 7.77}, "agreement": {"on_the_sign": "they agree", "spread_eV": 0.33, "spread_as_percent_of_the_mean_size": 4}}, "explaining_quantities": {"about": "These are for the first supercell, and the charges that came out stable, except those whose energy is only an estimate. Each functional relaxes from the last one's structure, and stops once it's predicted to gain under 8 meV more (16 in r²SCAN, after its first step), so distances may be a few hundredths of an Å off its own minimum, or still the last one's. One k-point can split bonds that should be equal, by as much as 6% for a soft centre in a narrow gap, and so a splitting of that size doesn't show a real distortion. A guest's move off its site may be false too. Orbitals are Kohn–Sham ones at the supercell's one k-point, which misses the band edges, and count from that functional's own valence-band top with no correction for the cell's charge, so they aren't transition levels. The nearest atoms needn't all be bonded.", "host_band_edges_on_r²SCAN's_structure_with_the_mean_potentials_aligned": {"r²SCAN": {"valence_band_top_eV": 0.0, "conduction_band_bottom_eV": 4.91}, "HSE06": {"valence_band_top_eV": -0.65, "conduction_band_bottom_eV": 4.95}}, "host_static_permittivity_in_r²SCAN_principal_values": [7.8, 7.8, 9.2], "r²SCAN": {"moments_and_shares": "within VASP's atomic spheres", "nearest_atoms_of_the_replaced_atom_Å": {"N": [1.89, 1.89, 1.89, 1.9]}, "by_charge": {"+2": {"nearest_atoms_Å": {"N": [1.93, 1.94, 1.94, 2.04]}, "guest_off_its_site_Å": 0.18, "largest_move_of_a_host_atom_Å": 0.1, "the_cell's_moment_μB": 0, "highest_filled_orbital": {"eV": 0.19, "percent_on_the_guest": 51}, "lowest_empty_orbital": {"eV": 1.87, "percent_on_the_guest": 60}}, "+1": {"nearest_atoms_Å": {"N": [2.0, 2.01, 2.01, 2.08]}, "guest_off_its_site_Å": 0.21, "largest_move_of_a_host_atom_Å": 0.23, "the_cell's_moment_μB": 1, "moment_on_the_guest_μB": 0.56, "highest_filled_orbital": {"eV": 1.5, "percent_on_the_guest": 59}, "lowest_empty_orbital": {"eV": 2.18, "percent_on_the_guest": 61}}, "0": {"nearest_atoms_Å": {"N": [2.08, 2.09, 2.09, 2.1]}, "guest_off_its_site_Å": 0.15, "largest_move_of_a_host_atom_Å": 0.25, "the_cell's_moment_μB": 2, "moment_on_the_guest_μB": 1.16, "highest_filled_orbital": {"eV": 1.86, "percent_on_the_guest": 59}, "lowest_empty_orbital": {"eV": 2.81, "percent_on_the_guest": 63}}, "-1": {"nearest_atoms_Å": {"N": [2.11, 2.16, 2.17, 2.17]}, "guest_off_its_site_Å": 0.17, "largest_move_of_a_host_atom_Å": 0.38, "the_cell's_moment_μB": 3, "moment_on_the_guest_μB": 1.79, "highest_filled_orbital": {"eV": 2.01, "percent_on_the_guest": 61}, "lowest_empty_orbital": {"eV": 3.56, "percent_on_the_guest": 73}}, "-2": {"nearest_atoms_Å": {"N": [2.04, 2.27, 2.27, 2.28]}, "guest_off_its_site_Å": 0.5, "largest_move_of_a_host_atom_Å": 0.64, "the_cell's_moment_μB": 2, "moment_on_the_guest_μB": 1.21, "highest_filled_orbital": {"eV": 2.45, "percent_on_the_guest": 70}, "lowest_empty_orbital": {"eV": 3.75, "percent_on_the_guest": 75}}, "-3": {"nearest_atoms_Å": {"N": [2.09, 2.24, 2.25, 2.55], "Al": [2.6, 2.6]}, "guest_off_its_site_Å": 0.56, "largest_move_of_a_host_atom_Å": 0.68, "the_cell's_moment_μB": 1, "moment_on_the_guest_μB": 0.58, "highest_filled_orbital": {"eV": 3.12, "percent_on_the_guest": 77}, "lowest_empty_orbital": {"eV": 3.77, "percent_on_the_guest": 73}}, "-4": {"nearest_atoms_Å": {"N": [2.14, 2.2, 2.53, 2.54], "Al": [2.4, 2.56, 2.58]}, "guest_off_its_site_Å": 0.59, "largest_move_of_a_host_atom_Å": 0.65, "the_cell's_moment_μB": 0, "highest_filled_orbital": {"eV": 3.0, "percent_on_the_guest": 80}, "lowest_empty_orbital": {"eV": 5.89, "percent_on_the_guest": 10}}}}, "HSE06": {"moments_and_shares": "Hirshfeld's and Voronoi's, in our DFT code", "nearest_atoms_of_the_replaced_atom_Å": {"N": [1.89, 1.89, 1.89, 1.9]}, "by_charge": {"+2": {"nearest_atoms_Å": {"N": [1.91, 1.91, 1.91, 2.02]}, "guest_off_its_site_Å": 0.19, "largest_move_of_a_host_atom_Å": 0.09, "the_cell's_moment_μB": 0, "highest_filled_orbital": {"eV": 0.1, "percent_on_the_guest": 34}, "lowest_empty_orbital": {"eV": 2.93, "percent_on_the_guest": 42}}, "+1": {"nearest_atoms_Å": {"N": [1.97, 1.99, 1.99, 2.05]}, "guest_off_its_site_Å": 0.21, "largest_move_of_a_host_atom_Å": 0.21, "the_cell's_moment_μB": 1, "moment_on_the_guest_μB": 0.57, "highest_filled_orbital": {"eV": 1.53, "percent_on_the_guest": 41}, "lowest_empty_orbital": {"eV": 3.21, "percent_on_the_guest": 44}}, "0": {"nearest_atoms_Å": {"N": [2.06, 2.06, 2.07, 2.07]}, "guest_off_its_site_Å": 0.15, "largest_move_of_a_host_atom_Å": 0.23, "the_cell's_moment_μB": 2, "moment_on_the_guest_μB": 1.2, "highest_filled_orbital": {"eV": 1.89, "percent_on_the_guest": 42}, "lowest_empty_orbital": {"eV": 3.88, "percent_on_the_guest": 47}}, "-1": {"nearest_atoms_Å": {"N": [2.1, 2.13, 2.14, 2.14]}, "guest_off_its_site_Å": 0.13, "largest_move_of_a_host_atom_Å": 0.33, "the_cell's_moment_μB": 3, "moment_on_the_guest_μB": 1.89, "highest_filled_orbital": {"eV": 2.11, "percent_on_the_guest": 44}, "lowest_empty_orbital": {"eV": 4.59, "percent_on_the_guest": 53}}, "-2": {"nearest_atoms_Å": {"N": [2.03, 2.25, 2.25, 2.25]}, "guest_off_its_site_Å": 0.46, "largest_move_of_a_host_atom_Å": 0.59, "the_cell's_moment_μB": 2, "moment_on_the_guest_μB": 1.27, "highest_filled_orbital": {"eV": 2.61, "percent_on_the_guest": 52}, "lowest_empty_orbital": {"eV": 4.79, "percent_on_the_guest": 53}}, "-3": {"nearest_atoms_Å": {"N": [2.07, 2.21, 2.23, 2.54]}, "guest_off_its_site_Å": 0.54, "largest_move_of_a_host_atom_Å": 0.64, "the_cell's_moment_μB": 1, "moment_on_the_guest_μB": 0.62, "highest_filled_orbital": {"eV": 3.12, "percent_on_the_guest": 58}, "lowest_empty_orbital": {"eV": 4.87, "percent_on_the_guest": 49}}, "-4": {"nearest_atoms_Å": {"N": [2.11, 2.18, 2.51, 2.52], "Al": [2.41, 2.56, 2.57]}, "guest_off_its_site_Å": 0.58, "largest_move_of_a_host_atom_Å": 0.61, "the_cell's_moment_μB": 0, "highest_filled_orbital": {"eV": 3.05, "percent_on_the_guest": 63}, "lowest_empty_orbital": {"eV": 6.62, "percent_on_the_guest": 3}}}}, "DD-RSH-CAM": {"moments_and_shares": "Hirshfeld's and Voronoi's, in our DFT code", "nearest_atoms_of_the_replaced_atom_Å": {"N": [1.89, 1.89, 1.89, 1.9]}, "by_charge": {"+2": {"nearest_atoms_Å": {"N": [1.9, 1.9, 1.9, 2.0]}, "guest_off_its_site_Å": 0.16, "largest_move_of_a_host_atom_Å": 0.09, "the_cell's_moment_μB": 0, "highest_filled_orbital": {"eV": -0.04, "percent_on_the_guest": 28}, "lowest_empty_orbital": {"eV": 3.99, "percent_on_the_guest": 41}}, "+1": {"nearest_atoms_Å": {"N": [1.98, 1.98, 1.98, 2.04]}, "guest_off_its_site_Å": 0.19, "largest_move_of_a_host_atom_Å": 0.2, "the_cell's_moment_μB": 1, "moment_on_the_guest_μB": 0.6, "highest_filled_orbital": {"eV": 1.44, "percent_on_the_guest": 38}, "lowest_empty_orbital": {"eV": 4.25, "percent_on_the_guest": 44}}, "0": {"nearest_atoms_Å": {"N": [2.05, 2.07, 2.07, 2.07]}, "guest_off_its_site_Å": 0.13, "largest_move_of_a_host_atom_Å": 0.23, "the_cell's_moment_μB": 2, "moment_on_the_guest_μB": 1.28, "highest_filled_orbital": {"eV": 1.78, "percent_on_the_guest": 39}, "lowest_empty_orbital": {"eV": 4.85, "percent_on_the_guest": 46}}, "-1": {"nearest_atoms_Å": {"N": [2.13, 2.14, 2.14, 2.14]}, "guest_off_its_site_Å": 0.09, "largest_move_of_a_host_atom_Å": 0.32, "the_cell's_moment_μB": 3, "moment_on_the_guest_μB": 2.01, "highest_filled_orbital": {"eV": 2.0, "percent_on_the_guest": 40}, "lowest_empty_orbital": {"eV": 5.82, "percent_on_the_guest": 52}}, "-2": {"nearest_atoms_Å": {"N": [2.04, 2.27, 2.27, 2.27]}, "guest_off_its_site_Å": 0.45, "largest_move_of_a_host_atom_Å": 0.59, "the_cell's_moment_μB": 2, "moment_on_the_guest_μB": 1.39, "highest_filled_orbital": {"eV": 2.78, "percent_on_the_guest": 53}, "lowest_empty_orbital": {"eV": 6.11, "percent_on_the_guest": 52}}, "-3": {"nearest_atoms_Å": {"N": [2.06, 2.23, 2.25, 2.58]}, "guest_off_its_site_Å": 0.55, "largest_move_of_a_host_atom_Å": 0.64, "the_cell's_moment_μB": 1, "moment_on_the_guest_μB": 0.69, "highest_filled_orbital": {"eV": 3.19, "percent_on_the_guest": 58}, "lowest_empty_orbital": {"eV": 6.16, "percent_on_the_guest": 48}}, "-4": {"nearest_atoms_Å": {"N": [2.1, 2.19, 2.56, 2.56], "Al": [2.38, 2.53, 2.54]}, "guest_off_its_site_Å": 0.61, "largest_move_of_a_host_atom_Å": 0.6, "the_cell's_moment_μB": 0, "highest_filled_orbital": {"eV": 3.02, "percent_on_the_guest": 63}, "lowest_empty_orbital": {"eV": 7.54, "percent_on_the_guest": 3}}}}}, "structure": {"host": {"relaxed_in": "r²SCAN", "relaxed_by": "our DFT code", "cell": {"a": 3.107, "c": 4.979}, "sites": [["Al", "2b", "1/3", "2/3", 0], ["N", "2b", "1/3", "2/3", 0.3816]], "starting_structure": "a measured one from the Crystallography Open Database"}, "defect_in_r²SCAN": {"supercell_vectors_Å": [[7.768, 2.691, -4.979], [-1.554, 8.072, -4.979], [7.768, 2.691, 4.979]], "the_16_nearest_atoms_from_the_guest_by_charge_Å": {"+2": [["N", -1.63, -0.95, -0.44], ["N", 0.01, 1.88, -0.44], ["N", 1.63, -0.94, -0.44], ["N", 0.01, 0.0, 2.04], ["N", 0.0, 0.0, -2.81], ["Al", -1.59, -0.92, -2.39], ["Al", 0.01, 1.84, -2.38], ["Al", 1.6, -0.92, -2.38], ["Al", -3.17, 0.03, 0.22], ["Al", -1.61, 2.74, 0.22], ["Al", -1.56, -2.77, 0.22], ["Al", 1.62, 2.74, 0.22], ["Al", 1.57, -2.77, 0.22], ["Al", 3.18, 0.03, 0.22], ["Al", -1.58, -0.92, 2.67], ["Al", 0.0, 1.83, 2.68]], "+1": [["N", 1.69, -0.98, -0.43], ["N", -1.76, -0.89, -0.42], ["N", -0.11, 1.97, -0.42], ["N", -0.05, 0.03, 2.08], ["N", -0.05, 0.03, -2.77], ["Al", 1.56, -0.9, -2.34], ["Al", -1.67, -0.87, -2.33], ["Al", -0.08, 1.88, -2.33], ["Al", 3.13, 0.05, 0.23], ["Al", 1.52, -2.73, 0.23], ["Al", 1.52, 2.75, 0.22], ["Al", -1.63, -2.69, 0.22], ["Al", 1.52, -0.88, 2.69], ["Al", -1.68, 2.77, 0.23], ["Al", -3.23, 0.07, 0.23], ["Al", -0.07, 1.85, 2.68]], "0": [["N", -0.01, 0.0, 2.08], ["N", 1.76, -1.02, -0.48], ["N", -0.02, 2.04, -0.48], ["N", -1.77, -1.01, -0.48], ["N", -0.01, 0.0, -2.81], ["Al", 1.6, -0.93, -2.35], ["Al", -0.02, 1.85, -2.34], ["Al", -1.62, -0.92, -2.34], ["Al", 1.57, 2.73, 0.17], ["Al", 3.15, 0.01, 0.17], ["Al", 1.56, -2.74, 0.17], ["Al", -1.58, -2.73, 0.17], ["Al", -1.6, 2.73, 0.17], ["Al", -3.17, 0.01, 0.17], ["Al", 1.56, -0.91, 2.64], ["Al", -0.01, 1.81, 2.64]], "-1": [["N", -0.01, 0.01, 2.11], ["N", 1.72, -0.99, -0.86], ["N", -1.73, -0.98, -0.86], ["N", -0.01, 1.99, -0.86], ["Al", 1.57, -0.9, 2.36], ["Al", -1.59, -0.9, 2.36], ["Al", -0.01, 1.83, 2.36], ["Al", -1.56, -2.68, -0.17], ["Al", 1.55, -2.69, -0.18], ["Al", 1.54, 2.7, -0.17], ["Al", 3.11, 0.01, -0.18], ["Al", -3.13, 0.01, -0.18], ["Al", -1.57, 2.71, -0.18], ["Al", 1.55, -0.89, -2.71], ["Al", -1.57, -0.89, -2.7], ["Al", -0.01, 1.81, -2.7]], "-2": [["N", 0.01, 0.0, 2.04], ["N", -1.66, -0.95, -1.22], ["N", 1.66, -0.96, -1.22], ["N", -0.01, 1.92, -1.22], ["Al", -1.59, -0.92, 2.03], ["Al", 0.0, 1.84, 2.03], ["Al", 1.6, -0.92, 2.03], ["Al", -1.53, -2.64, -0.5], ["Al", 1.52, 2.65, -0.5], ["Al", 1.54, -2.65, -0.51], ["Al", 3.06, 0.0, -0.51], ["Al", -3.07, 0.0, -0.51], ["Al", -1.53, 2.66, -0.51], ["N", -1.57, -2.7, 1.41], ["N", 1.56, 2.71, 1.41], ["N", -3.13, 0.0, 1.41]], "-3": [["N", -0.25, -0.14, 2.07], ["N", 1.49, -1.07, -1.29], ["N", -0.22, 1.83, -1.29], ["N", -1.94, -1.1, -1.22], ["Al", -0.17, 1.7, 1.96], ["Al", 1.39, -0.99, 1.96], ["Al", 1.31, 2.46, -0.47], ["Al", 2.79, -0.08, -0.47], ["Al", -1.81, -1.04, 2.02], ["Al", 1.32, -2.72, -0.51], ["Al", -1.72, 2.54, -0.53], ["Al", -1.74, -2.75, -0.51], ["N", 1.39, 2.64, 1.44], ["Al", -3.28, -0.11, -0.52], ["N", 2.99, -0.1, 1.44], ["N", -1.75, 2.61, 1.39]], "-4": [["N", 1.42, -0.83, -1.37], ["N", -0.45, 0.24, 2.14], ["Al", 1.17, -0.69, 1.97], ["N", -0.41, 2.22, -1.14], ["N", -2.13, -0.77, -1.13], ["Al", 2.53, 0.22, -0.34], ["Al", 1.06, -2.32, -0.34], ["Al", -0.37, 2.03, 2.09], ["Al", -1.96, -0.72, 2.09], ["Al", 1.14, 2.78, -0.39], ["Al", -1.86, -2.4, -0.39], ["N", 2.84, 0.21, 1.59], ["N", 1.23, -2.59, 1.58], ["Al", 1.18, -0.69, -3.13], ["Al", -1.92, 2.88, -0.42], ["Al", -3.47, 0.2, -0.42]]}}}, "notes": {"on all the methods": ["Charges from +4 to −4 were calculated, in a supercell of 64 atoms whose images lie 9.6 Å apart. There, at one mean-value k-point, away from Γ, VASP relaxed 119 defect structures with PBEsol, and then, with r²SCAN, the best at each charge that the defect held. A relaxation stops, often at its first step in the second functional, once it is predicted to gain under 4 meV more in the first or 8 meV in the second (16 after its first step), and that gain is counted. One that runs out of steps may have up to 50 meV left. The size correction (after Kumagai and Oba) uses a static permittivity of 7.8 to 9.2 by axis. Of the structures in PBEsol, 64 began from random distortions, at charges of +3, +2, +1, 0, −1, −2, −3 and −4. Where PBEsol left other forms near the best there, the lowest few were relaxed in r²SCAN too. Last, five in PBEsol began from the best structure of a nearby charge. That stage, with its finds carried to nearby charges, lowered the first supercell's own state by 0.16 eV at −2. Since the first supercell's size can decide between close structures, four more of them, at charges of −3 and −4, were relaxed in r²SCAN in a larger one too. No clearly lower state came of that.", "An electron that might trap itself beside it wasn't sought.", "Only the nearest neighbours are listed, so longer bonds may be left out.", "Every value leaves out spin–orbit coupling, which in r²SCAN hardly changes the host's gap. It is strong in the 5d shell of Ir, so any level or spin that involves that shell is less sure.", "The host was relaxed with its symmetry kept. On a coarser k-mesh that both codes took, VASP's gap with the supercell's PAW files differs from our DFT code's in HSE06 by −0.013 eV (−0.2%), and in DD-RSH-CAM by −0.056 eV (−0.9%). The conduction-band bottom is set by our DFT code's gap, so depths below it from VASP's cells would change by as much against VASP's own.", "DD-RSH-CAM's share of exact exchange comes from the electronic permittivity in r²SCAN, and wasn't made self-consistent. Fitted to the screening in the random-phase approximation on r²SCAN's bands, its inverse range is 1.43 Å⁻¹.", "The search can still miss a lower structure. In 91 settled defects of a random sample, twelve further random starting structures at each charge that they held lowered the least energy at some Fermi level by over 0.1 eV in 11, in r²SCAN's first supercell. The median of those falls was 0.4 eV (17% of the gap), and the largest 1.9 eV. Counting unstable charges too, 27 of 424 states fell by over 0.1 eV. This record's values include no such further random structures.", "At a charge of −2, the stage with random starts replaced the search's earlier state, for a gain of under 0.5 eV. That earlier state didn't go on to any larger supercell or hybrid, where it could be the lower. ", "To scale any error here, 0.1 eV is 1.8% of this crystal's gap in HSE06. The tests and other runs of ours that the methods' notes cite mostly used earlier builds of the programs."], "on r²SCAN": ["Aligned by the mean electrostatic potential, HSE06's valence-band top lies 0.65 eV below r²SCAN's, and its conduction-band bottom 0.04 eV above r²SCAN's, whose gap is 4.91 eV with the supercell's settings. Unless it is said below, a deep level stays put while those edges move, so its depth changes by that edge's shift.", "With r²SCAN, VASP also relaxed the states that are stable or nearly so in a larger supercell, of 156 atoms whose images lie 12.3 Å apart, and corrected them likewise. That changed their energies by −0.04 eV at +2, 0.00 eV at +1, −0.03 eV at 0, 0.00 eV at −1, +0.05 eV at −2, +0.08 eV at −3 and +0.19 eV at −4. The results include those changes, while the structures and the relaxation that follows a capture are the first cell's. Any other charge takes the change of the nearest one that was repeated. Counting from the valence-band top, the first cell alone gave (+2/+1) at 1.64 eV; (+1/0) at 2.46 eV; (0/−1) at 3.28 eV; (−1/−2) at 4.28 eV; (−2/−3) at 5.11 eV; (−3/−4) at 5.45 eV. A still larger cell might move (−3/−4) by up to as much again, either way.", "At a charge of 0, with two unpaired electrons and 72% of the atoms' spin on one Ir, it has 4 N at 2.09 Å, where Al had 4 N at 1.89 Å. At a charge of −1, with three unpaired electrons and 75% of the atoms' spin on one Ir, it has 4 N at 2.11 to 2.17 Å, where Al had 4 N at 1.89 Å. At a charge of +1, with one unpaired electron and 68% of the atoms' spin on one Ir, it has 4 N at 2.00 to 2.08 Å, where Al had 4 N at 1.89 Å. At a charge of +2, it has 4 N at 1.93 to 2.04 Å, where Al had 4 N at 1.89 Å. At a charge of −2, with two unpaired electrons and 75% of the atoms' spin on one Ir, it has 4 N at 2.04 to 2.28 Å, where Al had 4 N at 1.89 Å, and lies 0.5 Å off the site.", "At a charge of +1 the defect can capture an electron from the conduction-band bottom, which frees 3.16 eV. The atoms then move, by 1.3 amu^½ Å in mass-weighted distance, and give 0.63 eV to phonons, so the emission peaks at 2.54 eV. Of that relaxation, 0.24 eV is the correction for the cell's size, mostly for the ions' polarisation beyond it. The motion and its forces are only those within the cell. By the forces that set off that motion, the phonons' mean energy is 88 meV, and so the Huang–Rhys factor is 7.2. That makes the band 0.55 eV wide at half its height in the cold, and 0.57 eV at 300 K. The two states' parabolas cross 2.6 eV up, which is the classical barrier to capture without light. Any error in HSE06's gap passes into these energies. Stiff modes rule the phonons' mean energy, so the Huang–Rhys factor is a lower bound. This isn't the light of a transition within Ir's own d or f shells, which wasn't calculated. In our tests of an earlier version of this method in GaN, emission peaks were 0.15 to 0.9 eV too low, or 4 to 26% of its gap.", "Where Ir has a partly filled d or f shell, its levels are less sure, since r²SCAN misplaces such a shell. That near the conduction-band bottom, and at so high a charge, (−3/−4) may not lie in the gap at all, given the error of the correction for the cell's size.", "With the Fermi level at the valence-band top, the formation energy is 2.63 eV at a charge of +4. By these runs that charge is never stable, and in a larger cell the defect may not keep it.", "N₂ is taken as no richer than at 1000 K and 1 bar, and all else is at 0 K.", "The size correction reaches 3.6 eV in the first supercell, so the energy at a charge of +3, −3 and −4 is less sure. Its structure at a charge of −3 and −4 isn't described here, and may differ by bonds that are broken or made. HSE06 often makes so wide a gap too narrow, by a few tenths of an eV or, in the widest, by over 2 eV, so levels may lie further from one edge or both than is given, and one just inside the true gap may be missed. The edges' error also passes into the formation energies of charged states, and of those with a shallow or localised carrier.", "The chemical potentials rest on energies at 0 K in r²SCAN, by our DFT code, of the elements, the host and any competing phases, each relaxed within its symmetry and searched for lower magnetic states in small cells. Those phases were picked from lists of known and predicted crystals by earlier calculations and learned potentials' estimates, so one may have been missed. Unmeasured cells that seem to be only the host with a little of the guest weren't counted."], "on HSE06": ["Our DFT code then relaxed the perfect cell and nine of the defect's structures in HSE06, on the same lattice. The perfect cell's atoms hardly moved. The valence-band top and the gap of 5.60 eV are HSE06's by our DFT code for the crystal's own cell, whose atoms were relaxed likewise, but on a k-mesh and with its symmetry kept. That hardly changed the gap.", "At each structure's end our DFT code searched for a lower electronic state, with the net spin free. The atoms were held in that search, so it can miss a state that is lower only once they have moved. For the states that count it found none more than 0.03 eV lower.", "With r²SCAN, VASP also relaxed the states that are stable or nearly so in a larger supercell, of 156 atoms whose images lie 12.3 Å apart, and corrected them likewise. That changed their energies by −0.04 eV at +2, 0.00 eV at +1, −0.03 eV at 0, 0.00 eV at −1, +0.05 eV at −2, +0.08 eV at −3 and +0.19 eV at −4. HSE06 wasn't run in that cell, and its energies at those charges are given the same changes. A still larger cell might move a level by up to as much again, either way. Any other charge takes the change of the nearest one that was repeated.", "As the Fermi level rises through the gap, the defect's charge goes from +2 to +1, then 0, then −1, then −2, then −3, then −4. (+2/+1) lies 1.55 eV above the valence-band top and 4.04 eV below the conduction-band bottom. (+1/0) lies 2.28 eV above the valence-band top and 3.32 eV below the conduction-band bottom. (0/−1) lies 3.19 eV above the valence-band top and 2.41 eV below the conduction-band bottom. (−1/−2) lies 4.31 eV above the valence-band top and 1.28 eV below the conduction-band bottom. (−2/−3) lies 5.05 eV above the valence-band top and 0.54 eV below the conduction-band bottom. (−3/−4) lies 5.49 eV above the valence-band top and 0.11 eV below the conduction-band bottom.", "Counting from the valence-band top, the study from r²SCAN's energies, in the same gap, has (+2/+1) at 1.68 eV; (+1/0) at 2.43 eV; (0/−1) at 3.30 eV; (−1/−2) at 4.33 eV; (−2/−3) at 5.15 eV; (−3/−4) at 5.55 eV.", "At a charge of 0, with two unpaired electrons and 60% of the atoms' spin on one Ir, it has 4 N at 2.06 Å, where Al had 4 N at 1.89 Å. At a charge of +1, with one unpaired electron and 57% of the atoms' spin on one Ir, it has 4 N at 1.97 to 2.05 Å, where Al had 4 N at 1.89 Å. At a charge of −1, with three unpaired electrons and 63% of the atoms' spin on one Ir, it has 4 N at 2.10 to 2.14 Å, where Al had 4 N at 1.89 Å. At a charge of +2, it has 4 N at 1.91 to 2.02 Å, where Al had 4 N at 1.89 Å. At a charge of −2, with two unpaired electrons and 64% of the atoms' spin on one Ir, it has 4 N at 2.03 to 2.25 Å, where Al had 4 N at 1.89 Å, and lies 0.5 Å off the site.", "The defect's own relaxation in HSE06 gained 0.12 eV at +4, 0.05 eV at +3, 0.05 eV at +2, 0.04 eV at +1, 0.03 eV at 0, 0.03 eV at −1, 0.02 eV at −2, 0.02 eV at −3 and 0.02 eV at −4.", "At a charge of −1 the defect can capture a hole from the valence-band top, which frees 3.19 eV. The atoms then move, by 4.1 amu^½ Å in mass-weighted distance, and give 0.87 eV to phonons, so the emission peaks at 2.32 eV. Of that relaxation, 0.25 eV is the correction for the cell's size, mostly for the ions' polarisation beyond it. The motion and its forces are only those within the cell. By the forces that set off that motion, the phonons' mean energy is 66 meV. That makes the band 0.56 eV wide at half its height in the cold, and 0.61 eV at 300 K. The two states' parabolas cross 1.6 eV up, which is the classical barrier to capture without light. Any error in HSE06's gap passes into these energies. Stiff modes rule the phonons' mean energy, and far softer ones the atoms' motion, so that Huang–Rhys factor can't be trusted. This isn't the light of a transition within Ir's own d or f shells, which wasn't calculated. This hybrid's light, as it's calculated here, wasn't checked against measurement.", "Where Ir has a partly filled d or f shell, its levels are less sure, since its starting structures and spins come from semilocal functionals, and a hybrid too can misplace such a shell. That near the conduction-band bottom, and at so high a charge, (−3/−4) may not lie in the gap at all, given the error of the correction for the cell's size.", "HSE06 often makes so wide a gap too narrow, by a few tenths of an eV or, in the widest, by over 2 eV, so levels may lie further from one edge or both than is given, and one just inside the true gap may be missed."], "on DD-RSH-CAM": ["Our DFT code then relaxed the perfect cell and nine of the defect's structures in DD-RSH-CAM, on the same lattice. The perfect cell's atoms hardly moved. The valence-band top and the gap of 6.40 eV are DD-RSH-CAM's by our DFT code for the crystal's own cell, whose atoms were relaxed likewise, but on a k-mesh and with its symmetry kept. That hardly changed the gap. DD-RSH-CAM's share of exact exchange falls from 100% at short range to 24% at long range, which is the inverse of the crystal's electronic permittivity, and is half way between at 0.3 Å.", "At each structure's end our DFT code searched for a lower electronic state, with the net spin free. The atoms were held in that search, so it can miss a state that is lower only once they have moved. For the states that count it found none more than 0.03 eV lower.", "With r²SCAN, VASP also relaxed the states that are stable or nearly so in a larger supercell, of 156 atoms whose images lie 12.3 Å apart, and corrected them likewise. That changed their energies by −0.04 eV at +2, 0.00 eV at +1, −0.03 eV at 0, 0.00 eV at −1, +0.05 eV at −2, +0.08 eV at −3 and +0.19 eV at −4. DD-RSH-CAM wasn't run in that cell, and its energies at those charges are given the same changes. A still larger cell might move a level by up to as much again, either way. Any other charge takes the change of the nearest one that was repeated.", "As the Fermi level rises through the gap, the defect's charge goes from +2 to +1, then 0, then −1, then −2, then −3, then −4. (+2/+1) lies 2.04 eV above the valence-band top and 4.36 eV below the conduction-band bottom. (+1/0) lies 2.73 eV above the valence-band top and 3.67 eV below the conduction-band bottom. (0/−1) lies 3.60 eV above the valence-band top and 2.80 eV below the conduction-band bottom. (−1/−2) lies 5.11 eV above the valence-band top and 1.29 eV below the conduction-band bottom. (−2/−3) lies 5.80 eV above the valence-band top and 0.59 eV below the conduction-band bottom. (−3/−4) lies 6.17 eV above the valence-band top and 0.23 eV below the conduction-band bottom.", "Counting from the valence-band top, the study from r²SCAN's energies, in HSE06's gap of 5.6 eV, has (+2/+1) at 1.68 eV; (+1/0) at 2.43 eV; (0/−1) at 3.30 eV; (−1/−2) at 4.33 eV; (−2/−3) at 5.15 eV; (−3/−4) at 5.55 eV. That puts (+2/+1) 3.92 eV, (+1/0) 3.16 eV, (0/−1) 2.29 eV, (−1/−2) 1.27 eV, (−2/−3) 0.44 eV and (−3/−4) 0.04 eV below HSE06's conduction-band bottom.", "At a charge of 0, with two unpaired electrons and 64% of the atoms' spin on one Ir, it has 4 N at 2.05 to 2.07 Å, where Al had 4 N at 1.89 Å. At a charge of +1, with one unpaired electron and 60% of the atoms' spin on one Ir, it has 4 N at 1.98 to 2.04 Å, where Al had 4 N at 1.89 Å. At a charge of −1, with three unpaired electrons and 67% of the atoms' spin on one Ir, it has 4 N at 2.14 Å, where Al had 4 N at 1.89 Å. At a charge of +2, it has 4 N at 1.90 to 2.00 Å, where Al had 4 N at 1.89 Å. At a charge of −2, with two unpaired electrons and 69% of the atoms' spin on one Ir, it has 4 N at 2.04 to 2.27 Å, where Al had 4 N at 1.89 Å, and lies 0.4 Å off the site.", "The defect's own relaxation in DD-RSH-CAM gained 0.21 eV at +4, 0.10 eV at +3, 0.07 eV at +2, 0.05 eV at +1, 0.03 eV at 0, 0.04 eV at −1, 0.04 eV at −2, 0.04 eV at −3 and 0.04 eV at −4.", "At a charge of −1 the defect can capture a hole from the valence-band top, which frees 3.60 eV. The atoms then move, by 3.3 amu^½ Å in mass-weighted distance, and give 0.88 eV to phonons, so the emission peaks at 2.72 eV. Of that relaxation, 0.25 eV is the correction for the cell's size, mostly for the ions' polarisation beyond it. The motion and its forces are only those within the cell. By the forces that set off that motion, the phonons' mean energy is 70 meV, and so the Huang–Rhys factor is 12. That makes the band 0.59 eV wide at half its height in the cold, and 0.63 eV at 300 K. The two states' parabolas cross 2.1 eV up, which is the classical barrier to capture without light. Any error in DD-RSH-CAM's gap passes into these energies. Stiff modes rule the phonons' mean energy, so the Huang–Rhys factor is a lower bound. This isn't the light of a transition within Ir's own d or f shells, which wasn't calculated. This hybrid's light, as it's calculated here, wasn't checked against measurement.", "Where Ir has a partly filled d or f shell, its levels are less sure, since its starting structures and spins come from semilocal functionals, and a hybrid too can misplace such a shell. That near the conduction-band bottom, and at so high a charge, (−3/−4) may not lie in the gap at all, given the error of the correction for the cell's size."]}, "run_times": ["HSE06 single point, with a search for lower states, in our DFT code (64 atoms): 76 s on 8 vCPUs (AMD EPYC).", "HSE06 relaxation, with a search for lower states, in our DFT code (64 atoms): 37 s on 8 vCPUs (AMD EPYC).", "HSE06 band edges of the host in our DFT code, 2 runs (4 atoms): 5 to 7 s each on 16 vCPUs (AMD EPYC, Intel Xeon).", "HSE06 relaxation of the host's own cell in our DFT code (4 atoms): 16 s on 8 vCPUs (Intel Xeon).", "HSE06 relaxation, with a search for lower states, in our DFT code, 9 runs (64 atoms): 11 to 21 s each on one H200.", "DD-RSH-CAM single point, with a search for lower states, in our DFT code (64 atoms): 127 s on 8 vCPUs (AMD EPYC).", "DD-RSH-CAM relaxation, with a search for lower states, in our DFT code (64 atoms): 60 s on 8 vCPUs (AMD EPYC).", "DD-RSH-CAM band edges of the host in our DFT code (4 atoms): 6 s on 16 vCPUs (AMD EPYC).", "DD-RSH-CAM relaxation of the host's own cell in our DFT code (4 atoms): 20 s on 8 vCPUs (Intel Xeon).", "DD-RSH-CAM relaxation, with a search for lower states, in our DFT code, 9 runs (64 atoms): 23 to 38 s each on one H200.", "HSE06 single point, with a search for lower states, in our DFT code (64 atoms): 13 s on one H200.", "DD-RSH-CAM single point, with a search for lower states, in our DFT code (64 atoms): 35 s on one H200.", "HSE06 single point of a reference in our DFT code, 2 runs (1 atoms): 12 to 52 s each on 8 vCPUs (AMD EPYC).", "r²SCAN single point, with a search for lower states, in our DFT code, 8 runs (64 atoms): 19 to 122 s each on 8 vCPUs (AMD EPYC, Intel Xeon).", "r²SCAN single point of a reference in our DFT code, 2 runs (1 atoms): 3 to 5 s each on 8 vCPUs (AMD EPYC).", "G₀W₀ of the host in our DFT code (4 atoms): 4 s on 16 vCPUs (AMD EPYC).", "G₀W₀ of a doped supercell in our DFT code, 2 runs (64 atoms): 19 s each on 16 vCPUs (AMD EPYC)."]}